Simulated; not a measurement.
{"formula": "Y2Se3", "space_group": "P2_1/m", "property": "band gap", "method": {"name": "HSE06, without phonons or spin–orbit coupling, but for the values that name the coupling", "program": "dft", "known_error": "In our tests on 150 semiconductors to which it gave 1 to 4 eV, HSE06 missed the measured gap by 0.3 eV on average, and was up to about 1 eV too narrow in ionic ones."}, "notes": ["In our tests on 16 gaps under 4 eV, HSE06 with the coupling was 0.2 eV narrower than measured on average, and it can be 1 eV narrower in an ionic crystal."], "caution": "The crystal's structure or ground state is in some doubt; see the notes after the results.", "structure": {"cell": {"a": 7.103, "b": 4.117, "c": 10.027, "beta": 99.83}, "sites": [["Y", "2e", 0.1537, 0.25, 0.142], ["Y", "2e", 0.2672, 0.25, 0.5312], ["Se", "2e", 0.5161, 0.25, 0.3311], ["Se", "2e", 0.7693, 0.25, 0.0212], ["Se", "2e", 0.9324, 0.25, 0.651]], "relaxed_in": "r²SCAN+rVV10", "starting_structure": "a calculated one from the Alexandria database"}, "values": {"band_gap_eV": 2.31, "gap_type": "direct", "valence_top_at": "Γ", "conduction_bottom_at": "Γ", "least_direct_gap_eV": 2.31, "band_gap_with_spin_orbit_eV": 2.23}, "ground_state": {"method": "r²SCAN+rVV10", "program": "dft", "energy_above_hull_meV_per_atom": 60, "band_gap_eV": 1.89, "magnetic_order": "none"}, "notes_on_the_results": {"notes": ["The gap with spin–orbit coupling is HSE06's, less the 0.08 eV that the coupling takes from the gap in r²SCAN on this structure.", "The remaining notes are on the crystal's structure and ground state.", "The crystal lies 60 meV per atom above another structure of this formula, one from the Materials Project in space group Fddd."]}, "run_times": {"this_property": ["HSE06 single point with band energies (10 atoms, 36 k-points, bands at 5 k-points): 27 s on 16 vCPUs (Intel Xeon).", "r²SCAN single point, 2 runs (10 atoms): 13 s (36 k-points) and 30 s (144 k-points) on 4 vCPUs (Intel Xeon).", "r²SCAN single point with band energies (10 atoms, 36 k-points, bands at 92 k-points): 11 s on 16 vCPUs (Intel Xeon).", "r²SCAN single point with band energies, 2 runs (10 atoms, 36 k-points): 10 s (bands at 8 k-points) and 22 s (bands at 13 k-points) on 4 vCPUs (Intel Xeon).", "r²SCAN+SOC single point with band energies (10 atoms, 36 k-points, with a search for the band edges over many further k-points): 23 s on 16 vCPUs (Intel Xeon).", "Together these used 21 vCPU-minutes.", "Of these, the runs added for a study of the band edges with spin–orbit coupling (methods run: r²SCAN, r²SCAN+SOC) used 14 vCPU-minutes.", "A calculation may also rest on runs that weren't added for it."]}}